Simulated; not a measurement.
{"formula": "C9H7BrCuN3O2", "space_group": "P-1", "property": "surface energy and band edges", "of": {"face": "(1 1 0)", "termination": "CuH, with H at 0.14 Å beneath it as cut"}, "method": {"name": "r²SCAN+rVV10 on a slab, with HSE06 for the band edges that are marked so", "program": "dft", "known_error": "In our tests on ten faces, ionisation energies were on average 0.4 eV off in HSE06 and 0.8 in r²SCAN, and up to 1.1 and 1.7 too low (MgO), and seven faces' affinities 0.3 and 0.4 eV off on average, and up to 0.9 and 1.2; the surface energy is untested."}, "notes": ["The band edges are the crystal's own, and leave out the face's states in the gap.", "Layers, chains or molecules can stay where the learned potential left them, with forces under the limit, so the outer atoms' moves are unsure.", "The cut breaks 1.3 Cu–Br (2.34 Å) bonds per nm², for the two new faces together.", "The slab is bare and stoichiometric. A learned potential (PET-OMat) chose its cut and starting positions, from which r²SCAN+rVV10 relaxed it, with its middle held. A reconstruction may have been missed.", "The remaining notes are on the crystal's structure and ground state.", "r²SCAN binds monovalent Cu in halides too weakly against divalent Cu and the metal, by 0.3 to 0.5 eV for each Cu atom in our tests against measurement. So it makes the real CuCl, CuBr and CuI unstable, and halides with less Cu too stable.", "r²SCAN+rVV10 puts Cu's and Ag's filled d levels too high, so such a compound's gap is typically 0.6 to 1.1 eV too narrow, and can close."], "caution": "The crystal's structure or ground state is in some doubt; see the notes after the results.", "structure": {"cell": {"a": 3.817, "b": 6.545, "c": 18.877, "alpha": 93.52, "beta": 91.83, "gamma": 96.35}, "sites": [["Cu", "2i", 0.1232, 0.198, 0.0222], ["C", "2i", -0.0036, 0.9107, 0.8284], ["C", "2i", 0.1529, 0.6196, 0.8501], ["C", "2i", 0.2036, 0.8342, 0.4307], ["C", "2i", 0.474, 0.3469, 0.746], ["C", "2i", 0.3789, 0.5392, 0.7302], ["C", "2i", 0.442, 0.5116, 0.3894], ["C", "2i", 0.3482, 0.7053, 0.3745], ["C", "2i", 0.6106, 0.2255, 0.6935], ["C", "2i", 0.4215, 0.6113, 0.6627], ["O", "2i", 0.1733, 0.78, 0.492], ["O", "2i", 0.1117, 0.0097, 0.4103], ["N", "2i", -0.0023, 0.2254, 0.1198], ["N", "2i", 0.1303, 0.8487, 0.7688], ["N", "2i", 0.2309, 0.6619, 0.783], ["H", "2i", 0.1113, 0.9444, 0.1639], ["H", "2i", 0.2106, 0.4835, 0.8757], ["H", "2i", 0.0076, 0.0892, 0.4509], ["H", "2i", 0.4416, 0.2914, 0.7986], ["H", "2i", 0.4072, 0.4571, 0.442], ["H", "2i", 0.6843, 0.0757, 0.7049], ["H", "2i", 0.345, 0.7605, 0.6516], ["Br", "2i", 0.4027, 0.7583, 0.053]], "relaxed_in": "r²SCAN+rVV10", "starting_structure": "a measured one from the Crystallography Open Database", "slab": {"atoms": 276, "thickness_A": 18.7, "surface_cell": {"a": 7.93, "b": 18.88, "gamma": 92.0}}}, "values": {"surface_energy_J_per_m2": 0.17, "ionisation_energy_eV": 4.66, "electron_affinity_eV": 3.48, "ionisation_energy_hse06_eV": 5.45, "electron_affinity_hse06_eV": 3.17, "gap_at_face_eV": 0.97, "filled_surface_states_above_valence_top_eV": 0.21, "tensile_surface_stress_averaged_over_directions_N_per_m": -0.1, "outer_atoms_move_out_from_slab_middle_A": {"Cu": -0.8, "H": -0.23}}, "ground_state": {"method": "r²SCAN+rVV10", "program": "dft", "energy_above_hull_meV_per_atom": 228, "magnetic_order": "none"}, "notes_on_the_results": {"notes": ["The remaining notes are on the crystal's structure and ground state.", "The crystal's relaxation moved far from the starting structure.", "Its volume ends 10% smaller and its cell's b ends 13% shorter than in the measured structure from which it began. The calculation leaves out thermal and zero-point expansion."]}, "run_times": {"this_property": ["The learned potential PET-OMat, first guess at the structure, which DFT may not use (46 atoms): 37 s on 4 vCPUs (AMD EPYC).", "The learned potential PET-OMat, screening and relaxations of candidate slabs, 6 runs: from 7 s (at most 128 atoms) to 28 min (at most 200 atoms, 11 faces) on 16 vCPUs (AMD EPYC), summing to 57 min.", "r²SCAN+rVV10 relaxation in a fixed cell, 10 runs (3 k-points, cell with vacuum): from 2.0 min (184 atoms, 14 steps) to 6.7 min (276 atoms, 22 steps) on 16 vCPUs (AMD EPYC), summing to 35 min.", "r²SCAN+rVV10 single point, 18 runs: from 11 s (46 atoms, 32 k-points) to 1.9 min (276 atoms, 6 k-points, cell with vacuum) on 16 vCPUs (AMD EPYC), summing to 17 min.", "r²SCAN+rVV10 single point with band energies, 7 runs: from 7 s (46 atoms, 18 k-points, bands at 1 k-point) to 3.5 min (276 atoms, 6 k-points, bands at 11 k-points, cell with vacuum) on 16 vCPUs (AMD EPYC), summing to 16 min.", "HSE06 single point with band energies (46 atoms, 36 k-points, bands at 4 k-points): 79 s on 32 vCPUs (AMD EPYC).", "HSE06 single point, 5 runs (184 atoms, 2 k-points, cell with vacuum): 2.5 to 3.3 min each on 16 vCPUs (AMD EPYC), summing to 14 min.", "Together these used 38 vCPU-hours.", "These runs were for 5 cuts of its faces together."]}}